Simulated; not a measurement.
{"formula": "Hf10NiSnSb4", "space_group": "I422", "property": "relaxed structure and formation energy", "method": {"name": "r²SCAN", "program": "dft", "known_error": "On compounds other than oxides and halides in our tests, it missed measured formation enthalpies by 0.06 eV per atom and volumes by 1.6% on average. Its competing phases and elements may have used any of our builds. Put on one zero, their energies agreed within 0.13 meV per atom in nine of ten, but about one magnetic run in fifty ended in another state."}, "notes": ["A learned potential took the relaxation's first steps, and DFT finished it. No distortion of lower symmetry was looked for, except any that an order of spins or orbitals brings, so the crystal may be unstable against one.", "The values with spin–orbit coupling rest on a further run, with no atom moved. All the others leave it out.", "The hull is built from a list of measured and predicted phases of these elements, in the same method. Most of those were relaxed by a learned potential and then loosely by DFT, which in a few left the potential's cell as it was.", "In our tests the cohesive energies of 22 transition metals missed by 0.4 eV per atom on average, and a compound carries its elements' errors in proportion.", "The states at the Fermi level are averaged over about 0.1 eV.", "A label such as Hf1 counts that element's sites, in the structure's order.", "Our list of phases has no other structure of this formula, so none was compared.", "r²SCAN puts grey tin, the reference for Sn, about 0.1 eV per atom too far below white tin, the metal (against the real difference in Mehl et al., arXiv:2010.07168). So a metal's formation energy can be about 0.1 eV too high for each Sn atom, as our fit to measured intermetallics also finds, with a wide scatter. That changes its energy above the hull only where elemental Sn is a competing phase."], "values": {"formation_energy_eV_per_atom": -0.523, "energy_above_hull_meV_per_atom": 24, "cohesive_energy_eV_per_atom": 5.63, "band_gap_eV": 0.0, "states_at_fermi_level_per_eV_per_atom": 0.61, "unenhanced_sommerfeld_coefficient_mJ_per_K2_per_mol_of_atoms": 1.43, "density_g_per_cm3": 12.23, "volume_Å3_per_atom": 20.79, "magnetic_order": "none", "formation_energy_with_spin_orbit_eV_per_atom": -0.526, "band_gap_with_spin_orbit_eV": 0.0, "states_at_fermi_level_with_spin_orbit_per_eV_per_atom": 0.61, "dimensions_of_bonding": 3, "is_polar": false, "nearest_neighbours_Å": {"Hf–Hf": 2.77, "Ni–Sn": 2.77, "Hf–Ni": 2.85, "Hf–Sb": 2.9}, "neighbours": {"Hf1": "10 Hf (2 at 2.77, 4 at 3.48 and 4 at 3.52 Å) and 4 Sb at 2.90 Å", "Hf2": "1 Ni at 2.85 Å, 1 Sn at 2.90 Å, 4 Sb at 2.91 to 3.25 Å and 9 Hf at 3.15 to 3.61 Å", "Ni": "2 Sn at 2.77 Å and 8 Hf at 2.85 Å", "Sn": "2 Ni at 2.77 Å and 8 Hf at 2.90 Å", "Sb": "10 Hf at 2.90 to 3.25 Å"}, "shortest_distances_of_other_pairs_Å": {"Sb–Sb": 3.84}, "lowest_mixture_of_other_formulas": [{"formula": "Hf5Sb3", "space_group": "I4/mcm", "share_of_atoms": 0.433, "formation_energy_eV_per_atom": -0.557, "structure_is_by_analogy": true}, {"formula": "Hf6NiSb2", "space_group": "P-62m", "share_of_atoms": 0.394, "formation_energy_eV_per_atom": -0.55, "structure_is_from": "the Materials Project"}, {"formula": "Hf5Sn3", "space_group": "P6_3/mcm", "share_of_atoms": 0.117, "formation_energy_eV_per_atom": -0.433, "structure_is_from": "the Materials Project"}, {"formula": "HfNiSn", "space_group": "F-43m", "share_of_atoms": 0.056, "formation_energy_eV_per_atom": -0.681, "structure_is_from": "the Materials Project"}], "energy_above_that_mixture_meV_per_atom": 24}, "structure": {"cell": {"a": 10.959, "c": 5.539}, "sites": [["Hf", "4c", 0, 0.5, 0], ["Hf", "16k", 0.0757, 0.2168, 0.2413], ["Ni", "2a", 0, 0, 0], ["Sn", "2b", 0, 0, 0.5], ["Sb", "8j", 0.1642, 0.6642, 0.25]], "relaxed_in": "r²SCAN", "before_relaxation": {"source": "a calculated one, made by putting other elements into a structure from the Materials Project or the Crystallography Open Database and relaxing it with the learned potential PET-OMat", "space_group": "I422", "cell": {"a": 11.043, "c": 5.5}, "sites": [["Hf", "4c", 0, 0.5, 0], ["Hf", "16k", 0.0757, 0.2171, 0.2413], ["Ni", "2a", 0, 0, 0], ["Sn", "2b", 0, 0, 0.5], ["Sb", "8j", 0.1647, 0.6647, 0.25]]}}, "notes_on_the_results": {"notes": ["The formation energy is relative to hcp Hf, ferromagnetic fcc Ni, grey Sn and rhombohedral Sb.", "No lower state came from starting with parallel or opposed spins."]}, "run_times": {"relaxation_and_ground_state": ["The learned potential PET-OMat, first guess at the structure, which DFT may not use (16 atoms): 6 s on 4 vCPUs (AMD EPYC).", "r²SCAN single point, 8 runs: from 58 s (16 atoms, 160 k-points, light settings) to 3.8 min (32 atoms, 80 k-points, spin-polarised, light settings) on 4 vCPUs, summing to 14 min.", "r²SCAN single point, 2 runs (32 atoms, spin-polarised, light settings): 81 s (80 k-points) and 4.0 min (96 k-points) on 16 vCPUs.", "r²SCAN relaxation (16 atoms, 160 k-points, 5 steps): 26 s on 16 vCPUs (AMD EPYC).", "r²SCAN single point with band energies (16 atoms, 160 k-points, bands at 82 k-points): 2.7 min on 4 vCPUs (Intel Xeon 6975P-C).", "r²SCAN single point with density of states (16 atoms, 81 k-points, 648-point k-mesh for the density of states): 92 s on 4 vCPUs (Intel Xeon 6975P-C).", "r²SCAN+SOC single point with density of states (16 atoms, 81 k-points, 648-point k-mesh for the density of states): 2.3 min on 16 vCPUs (Intel Xeon).", "Together these used 3.4 vCPU-hours."]}}